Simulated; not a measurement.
{"formula": "PtCu4Au", "space_group": "Immm", "property": "relaxed structure and formation energy", "method": {"name": "r²SCAN", "program": "dft", "known_error": "On alloys and other crystals with few anions or none in our tests, it missed measured formation enthalpies by 0.05 eV per atom and volumes by 1.5% on average. Its competing phases and elements may have used any of our builds. Put on one zero, their energies agreed within 0.13 meV per atom in nine of ten, but about one magnetic run in fifty ended in another state."}, "notes": ["A learned potential took the relaxation's first steps, and DFT finished it. No distortion of lower symmetry was looked for, except any that an order of spins or orbitals brings, so the crystal may be unstable against one.", "The values with spin–orbit coupling rest on a further run, with no atom moved. All the others leave it out.", "The hull is built from a list of measured and predicted phases of these elements, in the same method. Most of those were relaxed by a learned potential and then loosely by DFT, which in a few left the potential's cell as it was.", "In our tests the cohesive energies of 22 transition metals missed by 0.4 eV per atom on average, and a compound carries its elements' errors in proportion.", "The states at the Fermi level are averaged over about 0.1 eV.", "The formation energy is relative to fcc Pt, fcc Cu and fcc Au.", "Our list of phases has no other structure of this formula, so none was compared."], "values": {"formation_energy_eV_per_atom": -0.05, "energy_above_hull_meV_per_atom": 75, "cohesive_energy_eV_per_atom": 4.16, "band_gap_eV": 0.0, "states_at_fermi_level_per_eV_per_atom": 0.34, "unenhanced_sommerfeld_coefficient_mJ_per_K2_per_mol_of_atoms": 0.81, "density_g_per_cm3": 13.46, "volume_Å3_per_atom": 13.28, "magnetic_order": "none", "formation_energy_with_spin_orbit_eV_per_atom": -0.05, "band_gap_with_spin_orbit_eV": 0.0, "states_at_fermi_level_with_spin_orbit_per_eV_per_atom": 0.36, "dimensions_of_bonding": 3, "is_polar": false, "nearest_neighbours_Å": {"Cu–Cu": 2.39, "Pt–Au": 2.69}, "neighbours": {"Pt": "2 Au at 2.69 Å and 12 Cu (8 at 2.72 and 4 at 2.76 Å)", "Cu": "5 Cu (3 at 2.39, 1 at 2.60 and 1 at 2.77 Å), 3 Pt (2 at 2.72 and 1 at 2.76 Å) and 3 Au (1 at 2.72 and 2 at 2.76 Å)", "Au": "2 Pt at 2.69 Å and 12 Cu (4 at 2.72 and 8 at 2.76 Å)"}, "lowest_mixture_of_other_formulas": [{"formula": "PtCu3", "space_group": "P4/mmm", "share_of_atoms": 0.667, "formation_energy_eV_per_atom": -0.16, "structure_is_by_analogy": true}, {"formula": "CuAu", "space_group": "P4/mmm", "share_of_atoms": 0.333, "formation_energy_eV_per_atom": -0.055, "structure_is_from": "the Materials Project"}], "energy_above_that_mixture_meV_per_atom": 75}, "structure": {"cell": {"a": 4.14, "b": 5.371, "c": 7.169}, "sites": [["Pt", "2a", 0, 0, 0], ["Cu", "8l", 0, 0.2576, 0.3334], ["Au", "2d", 0.5, 0, 0.5]], "relaxed_in": "r²SCAN", "before_relaxation": {"source": "a calculated one from the Alexandria database", "space_group": "Immm", "cell": {"a": 4.209, "b": 5.412, "c": 7.258}, "sites": [["Pt", "2a", 0, 0, 0], ["Cu", "8l", 0, 0.2567, 0.3333], ["Au", "2d", 0.5, 0, 0.5]]}}, "notes_on_the_results": {"notes": ["No lower state came from starting with parallel or opposed spins."]}, "run_times": {"relaxation_and_ground_state": ["The learned potential PET-MAD, first guess at the structure, which DFT may not use (6 atoms): 13 s on 4 vCPUs (AMD EPYC).", "r²SCAN single point, 7 runs (6 atoms): from 11 s (576 k-points, light settings) to 24 s (1,152 k-points) on 4 vCPUs (Intel Xeon), summing to 1.9 min.", "r²SCAN single point, 4 runs (12 atoms, spin-polarised, light settings): from 13 s to 20 s (both of those: 288 k-points) on 16 vCPUs (Intel Xeon), summing to 65 s.", "r²SCAN relaxation, 2 runs (6 atoms): 10 s (576 k-points, 6 steps) and 18 s (1,152 k-points, 4 steps) on 16 vCPUs (Intel Xeon).", "r²SCAN single point with band energies (6 atoms, 600 k-points, bands at 424 k-points): 14 s on 16 vCPUs (Intel Xeon).", "r²SCAN single point with density of states (6 atoms, 7×7×7 k-mesh, 14×14×14 k-mesh for the density of states): 17 s on 4 vCPUs (Intel Xeon).", "r²SCAN+SOC single point with density of states (6 atoms, 7×7×7 k-mesh, 14×14×14 k-mesh for the density of states): 29 s on 16 vCPUs (Intel Xeon).", "Together these used 46 vCPU-minutes."]}}